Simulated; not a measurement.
{"material": "amorphous Si₇₆Al₈B₈Mg₈ oxide", "family": "silicate glasses and oxynitrides", "design": {"base": "Si", "second": "Al", "second_percent": 8, "third": "B", "third_percent": 8, "fourth": "Mg", "fourth_percent": 8, "nitrogen": 0}, "nominal_atomic_percent": {"Al": 2.82, "B": 2.82, "Mg": 2.82, "O": 64.79, "Si": 26.76}, "method": "One cell of this glass, which learned potentials quenched from the melt and DFT then relaxed. One cell's values scatter about the glass's. Springs kept the hot anions from pairing. So fast a quench leaves more disorder than a real glass has, and the composition may really crystallise or unmix. VASP then calculated the cells in r²SCAN+rVV10 at one k-point, without spin. A cell counts as relaxed if no force is over 0.15 eV/Å. A learned potential proposes how the ions follow a strain or a field, and directions in which it slides are pinned. That can leave one cell's modulus a fifth too high. The moduli are Voigt's averages, an upper bound. Neighbours are counted within 1.32 times the cation's usual distance to its three nearest anions, and their means are over the cations. The mean bond length averages each kind of bond's median. The formation energy is from the elements' crystals and molecules, whose runs had their own cutoff and k-meshes, with no correction. The electrons' responses are plain r²SCAN's. The spectrum is of independent electrons on a finer mesh, with the empty bands raised by HSE06's shift. Tauc's line is fitted where α is 30,000 to 200,000 per cm, and no gap is given where it ends well below the cells' lowest transitions. The index is at 633 nm, from ε∞ in a finite field, with that spectrum's dispersion.", "check_against_measurements": {"summary": "Against measurements on dense films and bulk glasses of oxides and oxynitrides, this method's mean error, and its root-mean-square error in a change, were: density 1% low and 5% (45 cases); Young's modulus 18% low and 21% (29 cases); index 1% high and 3% (34 cases); dielectric constant κ 3% low and 37% (76 cases); Tauc gap 13% low and 23% (31 cases, and 1 with no value). Over amorphous materials of all sorts, they were 1% high and 2% for 50 bond lengths, and 1% high and 13% for 53 coordination numbers. No formation energy or thermal conductivity was compared.", "properties": {"density": {"bar": "met", "least_change_taken_as_resolved": "12%"}, "Young's modulus": {"bar": "missed, with an error in a change of 21% (23% among films), against a bar of 11% and 64% for predicting no change", "least_change_taken_as_resolved": "26%"}, "refractive index": {"bar": "missed, with an error in a change of 4.1% among films, against a bar of 3.5% and 19% for predicting no change", "least_change_taken_as_resolved": "7%"}, "dielectric constant κ": {"bar": "missed, with an error in a change of 37% (45% among films), against a bar of 15% and 90% for predicting no change", "least_change_taken_as_resolved": "45%"}, "Tauc gap": {"bar": "missed, with an error in a change of 23%, against a bar of 9% and 39% for predicting no change", "least_change_taken_as_resolved": "26%"}, "mean bond length": {"bar": "missed, with an error in a change of 2.7% among films, against a bar of 2% and 22% for predicting no change", "least_change_taken_as_resolved": "4%"}, "mean coordination number": {"bar": "missed, with an error in a change of 13% (15% among films), against a bar of 10% and 69% for predicting no change", "least_change_taken_as_resolved": "17%"}}}, "atoms_in_the_cell": {"Al": 3, "B": 3, "Mg": 3, "O": 66, "Si": 27}, "density_g_per_cm3": 2.173, "youngs_modulus_gpa": 73.59, "mean_coordination": 3.972, "mean_bond_length_angstrom": 1.649, "formation_energy_ev_per_atom": -2.92, "static_dielectric_constant": 4.026, "refractive_index": 1.466, "tauc_gap_ev": 6.983, "bulk_modulus_gpa": 45.174, "shear_modulus_gpa": 29.952, "electronic_dielectric_constant": 2.126, "hse06_gap_between_levels_at_gamma_ev": 5.512, "failures": [], "structure_from_the_learned_potential": {"cubic_cell_side_angstrom": 11.531, "positions_angstrom": {"Al": [[8.373, 4.922, 7.365], [2.299, 9.346, 10.042], [3.186, 0.35, 2.025]], "B": [[5.562, 1.895, 2.28], [6.995, 8.253, 1.421], [5.595, 10.153, 8.515]], "Mg": [[8.778, 2.652, 5.443], [6.297, 10.735, 1.365], [8.246, 0.749, 10.744]], "O": [[7.388, 8.089, 0.048], [5.45, 1.935, 7.314], [1.95, 0.7, 0.88], [2.957, 5.608, 5.278], [10.245, 7.523, 11.167], [0.506, 8.913, 10.54], [11.44, 9.744, 5.99], [4.28, 1.6, 2.455], [3.159, 8.529, 2.285], [2.51, 4.548, 9.572], [7.707, 9.474, 2.11], [2.624, 11.214, 3.547], [10.274, 9.539, 1.474], [8.458, 6.627, 7.489], [6.593, 0.927, 2.378], [5.206, 5.64, 1.689], [2.62, 9.793, 5.829], [5.791, 9.24, 9.497], [3.182, 2.743, 6.195], [8.531, 2.377, 3.605], [7.257, 10.645, 11.138], [11.527, 3.707, 9.53], [5.367, 5.373, 6.075], [0.465, 1.238, 10.308], [7.563, 4.349, 8.773], [4.102, 7.681, 6.456], [0.844, 5.027, 7.5], [1.338, 7.533, 5.789], [10.55, 1.775, 8.014], [1.7, 0.635, 5.854], [6.677, 5.062, 3.798], [0.508, 2.947, 5.848], [10.545, 7.901, 8.436], [9.076, 11.531, 9.137], [8.481, 1.818, 0.78], [5.589, 8.728, 1.392], [8.031, 1.547, 7.243], [2.455, 8.718, 8.39], [5.467, 2.942, 4.917], [1.028, 9.07, 3.707], [0.641, 6.315, 9.774], [4.247, 10.718, 1.219], [1.535, 2.096, 8.091], [9.547, 9.67, 4.152], [4.617, 10.009, 7.556], [3.982, 3.976, 0.2], [0.765, 7.923, 1.339], [7.556, 4.064, 6.037], [3.02, 2.032, 10.341], [8.241, 8.745, 9.216], [5.953, 3.142, 1.907], [9.665, 11.502, 6.3], [6.869, 2.001, 9.606], [1.658, 6.58, 3.296], [7.173, 7.182, 2.331], [3.356, 8.655, 11.225], [4.932, 3.693, 9.318], [6.558, 4.266, 11.234], [0.203, 5.328, 5.038], [9.898, 4.194, 6.673], [2.413, 11.044, 10.035], [9.093, 0.081, 2.588], [8.967, 9.029, 6.657], [6.394, 11.257, 8.384], [4.951, 6.956, 4.018], [4.313, 0.509, 5.436]], "Si": [[1.993, 0.842, 10.819], [11.208, 7.583, 9.838], [2.88, 11.387, 5.077], [4.061, 9.096, 1.054], [4.613, 2.037, 5.946], [3.59, 3.531, 10.227], [6.014, 6.272, 2.942], [1.53, 6.205, 4.85], [3.466, 8.953, 7.193], [11.451, 4.388, 6.326], [1.692, 8.04, 2.628], [9.85, 9.987, 5.717], [8.971, 8.055, 7.958], [0.206, 2.166, 9.035], [8.263, 1.478, 2.315], [4.347, 6.444, 5.441], [6.253, 4.353, 5.167], [9.144, 10.031, 2.592], [7.213, 9.193, 10.404], [6.657, 1.282, 8.132], [1.135, 9.037, 5.302], [5.423, 4.264, 0.882], [9.381, 0.68, 7.768], [1.723, 2.116, 6.502], [6.512, 3.669, 9.737], [11.112, 8.581, 0.517], [1.02, 4.894, 9.111]]}}, "structure_relaxed_by_dft": {"cubic_cell_side_angstrom": 11.519, "positions_angstrom": {"Al": [[8.366, 4.906, 7.349], [2.292, 9.34, 10.025], [3.18, 0.347, 2.033]], "B": [[5.551, 1.9, 2.284], [6.995, 8.253, 1.424], [5.585, 10.145, 8.506]], "Mg": [[8.789, 2.651, 5.446], [6.289, 10.733, 1.372], [8.244, 0.757, 10.737]], "O": [[7.392, 8.085, 0.049], [5.447, 1.939, 7.307], [1.946, 0.686, 0.886], [2.955, 5.584, 5.286], [10.225, 7.525, 11.143], [0.504, 8.914, 10.525], [11.431, 9.729, 5.995], [4.272, 1.595, 2.473], [3.154, 8.535, 2.276], [2.509, 4.543, 9.555], [7.703, 9.477, 2.11], [2.62, 11.194, 3.549], [10.269, 9.553, 1.455], [8.45, 6.611, 7.474], [6.59, 0.938, 2.374], [5.205, 5.653, 1.684], [2.615, 9.77, 5.824], [5.779, 9.236, 9.496], [3.177, 2.736, 6.185], [8.515, 2.387, 3.608], [7.25, 10.642, 11.129], [11.512, 3.703, 9.54], [5.369, 5.353, 6.074], [0.459, 1.231, 10.309], [7.564, 4.328, 8.758], [4.102, 7.667, 6.454], [0.838, 5.012, 7.491], [1.337, 7.513, 5.784], [10.531, 1.777, 8.016], [1.701, 0.617, 5.87], [6.668, 5.058, 3.793], [0.505, 2.932, 5.836], [10.533, 7.899, 8.415], [9.072, 11.504, 9.137], [8.471, 1.843, 0.768], [5.586, 8.721, 1.386], [8.028, 1.544, 7.239], [2.431, 8.705, 8.379], [5.463, 2.926, 4.898], [1.02, 9.051, 3.704], [0.635, 6.31, 9.764], [4.248, 10.718, 1.215], [1.528, 2.098, 8.091], [9.546, 9.673, 4.14], [4.595, 9.999, 7.557], [3.98, 3.983, 0.198], [0.752, 7.912, 1.339], [7.552, 4.046, 6.028], [3.015, 2.032, 10.342], [8.225, 8.737, 9.194], [5.937, 3.15, 1.906], [9.655, 11.489, 6.297], [6.861, 1.992, 9.601], [1.681, 6.57, 3.292], [7.172, 7.184, 2.344], [3.348, 8.656, 11.205], [4.928, 3.68, 9.306], [6.551, 4.272, 11.218], [0.198, 5.313, 5.022], [9.888, 4.18, 6.67], [2.409, 11.037, 10.017], [9.089, 0.101, 2.568], [8.953, 9.017, 6.636], [6.394, 11.241, 8.357], [4.94, 6.951, 4.022], [4.314, 0.496, 5.439]], "Si": [[1.988, 0.841, 10.814], [11.194, 7.58, 9.818], [2.878, 11.363, 5.081], [4.061, 9.094, 1.045], [4.609, 2.03, 5.938], [3.586, 3.53, 10.215], [6.007, 6.276, 2.947], [1.532, 6.183, 4.842], [3.456, 8.935, 7.189], [11.439, 4.376, 6.311], [1.692, 8.027, 2.62], [9.843, 9.978, 5.707], [8.956, 8.045, 7.94], [0.199, 2.165, 9.038], [8.259, 1.499, 2.307], [4.343, 6.423, 5.446], [6.251, 4.335, 5.156], [9.144, 10.041, 2.582], [7.208, 9.187, 10.39], [6.652, 1.279, 8.12], [1.131, 9.015, 5.298], [5.419, 4.275, 0.88], [9.374, 0.672, 7.767], [1.72, 2.107, 6.5], [6.509, 3.661, 9.726], [11.096, 8.576, 0.509], [1.016, 4.889, 9.103]]}}, "run_times": ["melt and quench on the learned potential PET-MAD-S 1.6 (with VASP's single points, to correct its pressure), 6 runs (97 to 102 atoms): 6,809 to 7,817 s each on 4 vCPUs (AMD EPYC).", "r²SCAN+rVV10 relaxation in VASP, 6 runs (97 to 102 atoms): 204 to 905 s each on 16 vCPUs (AMD EPYC, Intel Xeon).", "r²SCAN response to a field in VASP, 4 runs (100 to 102 atoms): 912 to 1,320 s each on 16 vCPUs (AMD EPYC).", "r²SCAN response to a field in VASP (again, by damped steps, as the Born charges had missed their sum rule), 4 runs (100 to 102 atoms): 1,031 to 2,657 s each on 16 vCPUs (AMD EPYC, Intel Xeon).", "r²SCAN+rVV10 force constants in VASP, 4 runs (100 to 102 atoms): 460 to 884 s each on 16 vCPUs (AMD EPYC, Intel Xeon).", "r²SCAN+rVV10 elastic constants in VASP, 6 runs (97 to 102 atoms): 923 to 1,634 s each on 16 vCPUs (AMD EPYC, Intel Xeon).", "HSE06 levels in VASP, 4 runs (100 to 102 atoms): 162 to 381 s each on 16 vCPUs (AMD EPYC, Intel Xeon).", "r²SCAN optical spectrum in VASP, 4 runs (100 to 102 atoms): 551 to 823 s each on 16 vCPUs (AMD EPYC)."]}